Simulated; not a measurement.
{"formula": "SrRuF5", "space_group": "C2/c", "property": "electric field gradients and quadrupole couplings", "method": {"name": "r²SCAN", "program": "dft", "known_error": "In our tests on 74 crystals, none a known magnet or with a U, 83 quadrupole couplings lay typically 10% from the measured ones, but small ones can be far off, and in four salts with nearly degenerate d orbitals Fe's Mössbauer splittings were mostly 1.6 to 3 times too large."}, "notes": ["The gradients are for atoms at rest. Vzz is the tensor's principal value of largest size. A coupling is the size of eQVzz/h, for the isotope's tabulated quadrupole moment Q (Stone, IAEA, INDC(NDS)-0833, 2021). A site's number counts its element's sites in the structure's order.", "The gradients are those of the magnetic state, whose order, uneven filling of the orbitals or slight distortion can give a site a gradient or an asymmetry that the structure's symmetry forbids. Where it makes a site's atoms differ, the largest is given. An NQR line leaves out the hyperfine field of that order, which would split it.", "The remaining notes are on the crystal's structure and ground state.", "r²SCAN can choose the wrong magnetic order, or give one to a crystal that really has none."], "caution": "The crystal's structure or ground state is in some doubt; see the notes after the results.", "values": {"sites": {"Sr": {"Vzz_1e21_V_per_m2": -2.14, "asymmetry": 0.04, "isotope": "87Sr", "quadrupole_coupling_size_MHz": 15.8, "highest_NQR_line_MHz": 2.63}, "Ru": {"Vzz_1e21_V_per_m2": -16.6, "asymmetry": 0.68, "Vzz_axis": "towards a neighbouring F", "isotope": "101Ru", "quadrupole_coupling_size_MHz": 185, "highest_NQR_line_MHz": 51.5}, "F1": {"Vzz_1e21_V_per_m2": 15.3, "asymmetry": 0.5}, "F2": {"Vzz_1e21_V_per_m2": 11.3, "asymmetry": 0.04}, "F3": {"Vzz_1e21_V_per_m2": 12.5, "asymmetry": 0.38}}}, "structure": {"cell": {"a": 9.497, "b": 6.801, "c": 7.944, "beta": 114.76}, "sites": [["Sr", "4e", 0, 0.4532, 0.25], ["Ru", "4a", 0, 0, 0], ["F", "4e", 0, 0.0842, 0.25], ["F", "8f", 0.0108, 0.2898, 0.9712], ["F", "8f", 0.2261, 0.0187, 0.6158]], "relaxed_in": "r²SCAN", "starting_structure": "a calculated one from the Alexandria database"}, "ground_state": {"method": "r²SCAN", "program": "dft", "energy_above_hull_meV_per_atom": 51, "magnetic_order": "antiferromagnetic"}, "notes_on_the_results": {"notes": ["By Löwdin's projections, Ru's d orbitals hold 6.22 electrons, and dxy + dx²−y² − (dxz + dyz)/2 − dz² is −0.71, with z along the axis of Vzz. These counts move charge from anions to cations, so they compare only between sites with like neighbours, and to about 0.03 electron. A positive imbalance makes Vzz more positive, but uneven p orbitals, which aren't counted, often outweigh it.", "The remaining notes are on the crystal's structure and ground state.", "Without a U, the gap in r²SCAN of a compound with moments on an open d shell can be several times too narrow.", "The ground state leaves out spin–orbit coupling, which is strong on Ru, and can change or remove the moments, and with them the order and any gap."]}, "run_times": {"this_property": ["r²SCAN single point with electric field gradients (14 atoms, 189 k-points, spin-polarised): 65 s on 16 vCPUs (AMD EPYC).", "r²SCAN single point (14 atoms, 189 k-points, spin-polarised): 61 s on 16 vCPUs (AMD EPYC).", "Together these used 34 vCPU-minutes."]}}